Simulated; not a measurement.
{"formula": "Y2Co2In3", "space_group": "C2/m", "property": "altermagnetism and spin splitting", "method": {"name": "r²SCAN", "program": "dft", "known_error": "Its classing of a given order agreed with a second analysis for all 137 antiferromagnets in our tests, so it is as sure as the calculated order and structure."}, "notes": ["In the calculated order, spins are parallel out to 2.82 Å, and opposed in all of the Co–Co pairs at 4.38 Å and in half at 4.75 Å. The real crystal's pattern can be another.", "The remaining notes are on the crystal's structure and ground state.", "r²SCAN puts the magnetic metals Cr, Fe and Co too low in energy beside many of their compounds, so one that has been made can seem unstable, most of all where that element is among its competing phases.", "r²SCAN can give a metal moments that are too large, or that the real one lacks, and can choose the wrong order."], "structure": {"cell": {"a": 10.324, "b": 4.383, "c": 7.264, "beta": 115.72}, "sites": [["Y", "4i", 0.3494, 0, 0.2131], ["Co", "4i", 0.3696, 0, 0.8203], ["In", "2a", 0, 0, 0], ["In", "4i", 0.1353, 0, 0.4573]], "relaxed_in": "r²SCAN", "starting_structure": "a calculated one from the Alexandria database"}, "values": {"is_altermagnet": false, "largest_spin_moment_within_a_sphere_μB": 1.54}, "ground_state": {"method": "r²SCAN", "program": "dft", "energy_above_hull_meV_per_atom": 153, "magnetic_order": "antiferromagnetic"}, "notes_on_the_results": {"notes": ["It isn't an altermagnet, since a translation takes one spin's atoms to the other's, which makes the two spins' bands the same at every k-point. None of the orders that were searched is one."]}}